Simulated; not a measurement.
{"subject": "Diffusion of Ge along the coincidence interface of Rh(111) with O-terminated α-quartz SiO2(0001)", "series": ["Solutes and the host's own atoms diffusing along the coincidence interface of Rh(111) with O-terminated α-quartz SiO2(0001), in which the moving element changes", "Diffusion of Ge along interfaces of Rh (fcc), in which the liner or cap changes"], "method": "Plane-wave PAW r²SCAN, at a cutoff of 540 eV, with no spin–orbit coupling, zero-point energy, tunnelling or entropy. The periodic cell has 160 sites and one defect, 9.7 Å from its images. Its size is fixed, as are the atoms at its second interface, 14.8 Å away through the Rh and 11.1 Å on the other side. The perfect crystal's cell has 108 sites, and meshes that are about as dense. A learned potential proposed the defect's forms and the hops between them, some of several atoms at once, from 4.5 Å into the Rh, where heights are negative, to 1.0 Å beyond the interface. The guest wasn't tried on the sites of the SiO2 or inside that, where it may lie lower. An optimiser of ours then relaxed on r²SCAN's forces the forms that might be lowest, and the forms and saddles of the lowest routes, aiming at 0.03 eV/Å, on 6 k-points and with a Gaussian smearing of 0.25 eV. Those runs had no spin. It passed by those of the host's hops that the potential, corrected by the case's DFT results, put about 0.3 eV or more under their route's top. Hops in which atoms pass from site to site in a ring round the cell were left out. Each relaxed hop was traced from end to end, in steps that move no atom by more than about 1 Å, so a short one may have no points but its ends and its top. No frequencies were calculated. Each energy is a single point on 28 k-points, with a search for lower electronic states, extrapolated from a smearing of 0.15 eV. There the program solves a few k-points and interpolates to the rest, and the search's trials take a coarser mesh. The other methods are such single points on r²SCAN's deciding structures, on 28 k-points, scaled to their own volume of Rh: PBEsol (510 eV, lengths × 0.9943) and RPBE (510 eV, lengths × 1.0142). Lengths, charges and moments are r²SCAN's. A route is a chain of hops that carries Ge on without end, at least partly along the named direction, and its migration barrier is its highest point over that defect's lowest form. A guest and its vacancy or extra atom travel together, within about half the cell's width, so routes on which they part are left out. Each activation energy counts from the lowest state in its own cell, so where the interface binds the mover it can have a higher one than the crystal and still carry more. An activation energy adds the cost of forming that defect from the lowest state of Ge in the same cell, with the host's atoms taken from or given to the perfect crystal.", "known_errors": "In random cases without a gap, a second search, twice as hard and on another potential, changed the easiest direction's value by 0.03 eV on average (2% of the mean value), and by over 0.1 eV in 4 of 32, and the other direction's by 0.02 eV on average (1% of the mean value), and by over 0.1 eV in 3 of 32. In tests, mostly of metals' grain boundaries, a new search in a cell of about twice the area changed the easiest direction's value by 0.15 eV on average (8% of the mean value), and by over 0.1 eV in 7 of 12, and the other direction's by 0.13 eV on average (6% of the mean value), and by over 0.1 eV in 3 of 11. One ordered boundary or interface at 0 K isn't a real one, which is more disordered and has many routes.", "lab_check": "This sort missed its lab check, of activation energies along wires' interfaces. Differences between liners or caps were off by 0.39 eV, or 128% of their measured size. Real liners and caps are often amorphous, and ours are crystals.", "clean_interface": {"method": "r²SCAN", "surface_cells_of_wire_and_partner": [13, 4], "angle_between_their_shortest_lattice_vectors_deg": 13.9, "wire_strain_percent": 0, "partner_principal_strains_percent": [-1.5, -1.5], "wire_thickness_A": 14.8, "partner_thickness_A": 11.1, "wire_atoms_in_a_full_layer": 13, "wire_atoms_added_at_the_interface": 1, "wires_outer_layers": [{"atoms": 1, "spacing_from_the_partners_first_layer_A": -0.61}, {"atoms": 13, "spacing_from_the_partners_first_layer_A": 1.71}], "pairs_across_the_interface": {"Rh-O": {"shortest_A": 1.97, "within_2.5_A": {"pairs_per_nm2": 20.9, "mean_A": 2.13}}, "Rh-Si": {"shortest_A": 2.73, "within_3.04_A": {"pairs_per_nm2": 3.7, "mean_A": 2.9}}}, "work_of_parting_one_layer_within_the_wire_J_m2": 4.72, "found_by": "learned potentials' searches over translations and the number of the wire's atoms, with the lowest forms relaxed in r²SCAN. The orientation and termination were chosen, and the interface was kept sharp."}, "doubts": ["Some of these results are doubtful; see the notes after them."], "in_the_perfect_crystal": [{"defect": "Ge on a site", "searched": {"PET-MAD": {"starts": 5, "forms": 1}, "r²SCAN": {"forms": 1}}, "forms": [{"form": "A", "Ge": {"neighbours_A": {"Rh": [2.68, 2.68, 2.68, 2.68, 2.68, 2.68, 2.68, 2.68, 2.68, 2.68, 2.68, 2.69]}, "next_atom_beyond_those_A": 3.8, "Voronoi_volume_A3": 13.7, "from_the_nearest_Rh_site_A": 0.0, "Bader_charge_e": 0.46}, "over_the_lowest_form_eV": {"r²SCAN": 0.0}}], "lowest_form_over_the_lowest_state_of_Ge_here_eV": {"r²SCAN": 0.0, "PBEsol": 0.0, "RPBE": 0.0}}, {"defect": "Ge in place of Rh, with one Rh vacancy", "searched": {"PET-MAD": {"starts": 20, "forms": 5, "paths": 13}, "r²SCAN": {"forms": 1, "paths": 2}}, "forms": [{"form": "A", "Ge": {"neighbours_A": {"Rh": [2.61, 2.61, 2.61, 2.61, 2.68, 2.68, 2.74, 2.74, 2.74, 2.74, 2.78]}, "next_atom_beyond_those_A": 3.7, "Voronoi_volume_A3": 14.8, "from_the_nearest_Rh_site_A": 0.11, "Bader_charge_e": 0.45}, "emptiest_Rh_site_before_it_was_emptied": {"neighbours_A": {"Rh": [2.69, 2.69, 2.69, 2.69, 2.69, 2.69, 2.69, 2.69, 2.69, 2.69, 2.69, 2.69]}, "next_atom_beyond_those_A": 3.8, "Voronoi_volume_A3": 13.7}, "nearest_atom_to_that_site_now_A": 2.58, "Ge_to_that_A": 2.58, "over_the_lowest_form_eV": {"r²SCAN": 0.0}}], "lowest_form_over_the_lowest_state_of_Ge_here_eV": {"r²SCAN": 1.6, "PBEsol": 1.82, "RPBE": 1.49}, "main_hops": [{"hop": 1, "between_forms": ["A", "A"], "atoms_that_move_A": [["Ge", 2.47]], "Ge_at_the_top": {"neighbours_A": {"Rh": [2.38, 2.38, 2.38, 2.38]}, "next_atom_beyond_those_A": 2.97, "Voronoi_volume_A3": 16.8, "Bader_charge_e": 0.61}, "top_over_its_two_ends_eV": {"r²SCAN": [0.44, 0.44]}, "top_over_the_lowest_form_eV": {"r²SCAN": 0.44}}, {"hop": 2, "between_forms": ["A", "A"], "atoms_that_move_A": [["Rh", 2.61]], "Rh_at_the_top": {"neighbours_A": {"Ge": [2.36], "Rh": [2.46, 2.48, 2.62, 2.77, 2.77]}, "next_atom_beyond_those_A": 3.12, "Voronoi_volume_A3": 17.3, "Bader_charge_e": -0.04}, "top_over_its_two_ends_eV": {"r²SCAN": [1.48, 1.48]}, "top_over_the_lowest_form_eV": {"r²SCAN": 1.48}}], "lowest_route_in_any_direction": {"hops_in_a_repeat": 4, "repeat_A": 2.69, "highest_hop": 2, "migration_barrier_eV": {"r²SCAN": 1.48, "PBEsol": 1.63, "RPBE": 1.37}}}, {"defect": "Ge as an interstitial, or on a site beside an interstitial Rh atom", "not_calculated": "The learned potential put this defect's forms, and any routes that it found, over 1 eV above another's."}], "at_the_interface": [{"defect": "Ge on a site", "searched": {"PET-MAD": {"starts": 42, "forms": 26}, "r²SCAN": {"forms": 5}}, "forms": [{"form": "A", "Ge": {"height_A": 1.09, "neighbours_A": {"O": [1.76, 1.78, 1.8]}, "next_atom_beyond_those_A": 2.29, "Voronoi_volume_A3": 10.9, "from_the_nearest_Rh_site_A": 0.38, "Bader_charge_e": 1.91}, "host_atoms_well_off_their_sites": 2, "over_the_lowest_form_eV": {"r²SCAN": 0.0}}, {"form": "B", "Ge": {"height_A": -0.62, "neighbours_A": {"O": [1.81]}, "next_atom_beyond_those_A": 2.59, "Voronoi_volume_A3": 13.3, "from_the_nearest_Rh_site_A": 0.32, "Bader_charge_e": 0.91}, "host_atoms_well_off_their_sites": 1, "over_the_lowest_form_eV": {"r²SCAN": 0.14}}], "lowest_form_over_the_lowest_state_of_Ge_here_eV": {"r²SCAN": 0.0, "PBEsol": 0.25, "RPBE": 0.12}}, {"defect": "Ge in place of Rh, with one Rh vacancy", "searched": {"PET-MAD": {"starts": 292, "forms": 339, "paths": 656}, "r²SCAN": {"forms": 58, "paths": 47, "further_tops_looked_at": 47}}, "forms": [{"form": "A", "Ge": {"height_A": -0.44, "neighbours_A": {"O": [1.81]}, "next_atom_beyond_those_A": 2.55, "Voronoi_volume_A3": 13.7, "from_the_nearest_Rh_site_A": 0.47, "Bader_charge_e": 0.95}, "emptiest_Rh_site_before_it_was_emptied": {"height_A": 1.38, "neighbours_A": {"O": [1.97, 2.06, 2.07, 2.1]}, "next_atom_beyond_those_A": 2.46, "Voronoi_volume_A3": 12.4}, "nearest_atom_to_that_site_now_A": 1.9, "Ge_to_that_A": 3.15, "host_atoms_well_off_their_sites": 1, "over_the_lowest_form_eV": {"r²SCAN": 0.0}}, {"form": "B", "Ge": {"height_A": -0.69, "neighbours_A": {"O": [2.14], "Rh": [2.49, 2.59, 2.64, 2.67, 2.81, 2.84, 2.88]}, "next_atom_beyond_those_A": 2.94, "Voronoi_volume_A3": 15.4, "from_the_nearest_Rh_site_A": 0.23, "Bader_charge_e": 0.73}, "emptiest_Rh_site_before_it_was_emptied": {"height_A": -0.91, "neighbours_A": {"O": [2.27], "Rh": [2.61, 2.64, 2.65, 2.65, 2.69, 2.7, 2.74, 2.77, 2.79]}, "next_atom_beyond_those_A": 3.1, "Voronoi_volume_A3": 14.9}, "nearest_atom_to_that_site_now_A": 2.49, "Ge_to_that_A": 2.54, "over_the_lowest_form_eV": {"r²SCAN": 0.77}}, {"form": "C", "Ge": {"height_A": -0.03, "neighbours_A": {"O": [1.79, 2.03], "Rh": [2.42, 2.42]}, "next_atom_beyond_those_A": 3.07, "Voronoi_volume_A3": 15.2, "from_the_nearest_Rh_site_A": 1.34, "Bader_charge_e": 1.26}, "emptiest_Rh_site_before_it_was_emptied": {"height_A": -0.92, "neighbours_A": {"O": [2.01]}, "next_atom_beyond_those_A": 2.61, "Voronoi_volume_A3": 13.8}, "nearest_atom_to_that_site_now_A": 1.94, "Ge_to_that_A": 1.94, "host_atoms_well_off_their_sites": 1, "over_the_lowest_form_eV": {"r²SCAN": 1.05}}], "lowest_form_over_the_lowest_state_of_Ge_here_eV": {"r²SCAN": 0.21, "PBEsol": 0.0, "RPBE": 0.0}, "main_hops": [{"hop": 1, "between_forms": ["one that isn't listed", "one that isn't listed"], "atoms_that_move_A": [["Rh", 2.51]], "Rh_at_the_top": {"height_A": -1.04, "neighbours_A": {"Ge": [2.4], "Rh": [2.46, 2.55, 2.6, 2.68, 2.75], "O": [2.9]}, "next_atom_beyond_those_A": 3.11, "Voronoi_volume_A3": 17.2, "Bader_charge_e": 0.02}, "top_over_the_lowest_form_eV": {"r²SCAN": 2.01}}, {"hop": 2, "between_forms": ["one that isn't listed", "one that isn't listed"], "atoms_that_move_A": [["Rh", 2.74], ["Rh", 1.33], ["O", 0.96], ["O", 0.91]], "Rh_at_the_top": {"height_A": -1.04, "neighbours_A": {"O": [2.12], "Ge": [2.42], "Rh": [2.51, 2.53, 2.56, 2.64, 2.75]}, "next_atom_beyond_those_A": 2.93, "Voronoi_volume_A3": 14.4, "Bader_charge_e": 0.15, "moment_muB": 0.36}, "top_over_the_lowest_form_eV": {"r²SCAN": 2.04}}, {"hop": 3, "between_forms": ["one that isn't listed", "one that isn't listed"], "atoms_that_move_A": [["Rh", 2.56]], "Rh_at_the_top": {"height_A": -0.98, "neighbours_A": {"O": [2.09], "Ge": [2.4], "Rh": [2.51, 2.66, 2.69]}, "next_atom_beyond_those_A": 2.83, "Voronoi_volume_A3": 15.9, "Bader_charge_e": 0.13, "moment_muB": 0.47}, "top_over_the_lowest_form_eV": {"r²SCAN": 2.08}}, {"hop": 4, "between_forms": ["C", "B"], "atoms_that_move_A": [["Rh", 2.63], ["Ge", 1.19]], "Ge_at_the_top": {"height_A": -0.48, "neighbours_A": {"O": [1.97]}, "next_atom_beyond_those_A": 2.43, "Voronoi_volume_A3": 13.4, "Bader_charge_e": 0.85, "moment_muB": -0.01}, "top_over_its_two_ends_eV": {"r²SCAN": [1.04, 1.32]}, "top_over_the_lowest_form_eV": {"r²SCAN": 2.09}}], "lowest_route_along_[-101]": {"hops_in_a_repeat": 33, "repeat_A": {"[-101]": 6.72, "[1-21]": 6.98}, "highest_hop": 4, "migration_barrier_eV": {"r²SCAN": 2.09, "PBEsol": 2.65, "RPBE": 2.39}}, "lowest_route_along_[1-21]": {"hops_in_a_repeat": 33, "repeat_A": {"[-101]": 6.72, "[1-21]": 6.98}, "highest_hop": 4, "migration_barrier_eV": {"r²SCAN": 2.09, "PBEsol": 2.65, "RPBE": 2.39}}}, {"defect": "Ge as an interstitial, or on a site beside an interstitial Rh atom", "searched": {"PET-MAD": {"starts": 324, "forms": 157, "paths": 651}, "r²SCAN": {"forms": 8, "paths": 7, "further_tops_looked_at": 18}}, "forms": [{"form": "A", "Ge": {"height_A": 0.8, "neighbours_A": {"O": [1.75, 1.89]}, "next_atom_beyond_those_A": 2.34, "Voronoi_volume_A3": 11.8, "from_the_nearest_Rh_site_A": 2.18, "Bader_charge_e": 1.52}, "host_atoms_well_off_their_sites": 2, "over_the_lowest_form_eV": {"r²SCAN": 0.0}}, {"form": "B", "Ge": {"height_A": 0.91, "neighbours_A": {"O": [1.77, 1.81]}, "next_atom_beyond_those_A": 2.19, "Voronoi_volume_A3": 11.1, "from_the_nearest_Rh_site_A": 2.18, "Bader_charge_e": 1.61}, "host_atoms_well_off_their_sites": 1, "over_the_lowest_form_eV": {"r²SCAN": 0.64}}], "main_hops": [{"hop": 1, "between_forms": ["one that isn't listed", "B"], "atoms_that_move_A": [["Ge", 2.59], ["O", 0.96], ["O", 0.87]], "Ge_at_the_top": {"height_A": 0.79, "neighbours_A": {"O": [1.72, 1.75]}, "next_atom_beyond_those_A": 2.2, "Voronoi_volume_A3": 11.7, "Bader_charge_e": 1.63}, "top_over_the_lowest_form_eV": {"r²SCAN": 1.29}}, {"hop": 2, "between_forms": ["A", "B"], "atoms_that_move_A": [["Ge", 3.28], ["O", 1.27], ["O", 1.18], ["O", 0.92]], "Ge_at_the_top": {"height_A": 0.97, "neighbours_A": {"O": [1.73, 1.96, 2.28, 2.35], "Rh": [2.25]}, "next_atom_beyond_those_A": 2.88, "Voronoi_volume_A3": 11.2, "Bader_charge_e": 1.6}, "top_over_its_two_ends_eV": {"r²SCAN": [1.33, 0.68]}, "top_over_the_lowest_form_eV": {"r²SCAN": 1.33}}], "lowest_route_along_[-101]": {"hops_in_a_repeat": 5, "repeat_A": {"[-101]": 9.41, "[1-21]": 2.33}, "highest_hop": 2}, "lowest_route_along_[1-21]": {"hops_in_a_repeat": 5, "repeat_A": {"[-101]": 9.41, "[1-21]": 2.33}, "highest_hop": 2}}], "result": {"in the perfect crystal": {"carried_in_r²SCAN_by": "Ge in place of Rh, with one Rh vacancy", "activation_energy_eV": {"r²SCAN": 3.08, "PBEsol": 3.45, "RPBE": 2.86}}, "along [-101]": {"carried_in_r²SCAN_by": "Ge as an interstitial, or on a site beside an interstitial Rh atom", "activation_energy_eV": {"r²SCAN": 2.01, "PBEsol": 2.45, "RPBE": 2.39}}, "along [1-21]": {"carried_in_r²SCAN_by": "Ge as an interstitial, or on a site beside an interstitial Rh atom", "activation_energy_eV": {"r²SCAN": 2.01, "PBEsol": 2.45, "RPBE": 2.39}}, "segregation_energy_eV_negative_if_bound": {"r²SCAN": -0.9, "PBEsol": -1.11, "RPBE": -1.31}, "easiest_top_over_the_lowest_state_in_the_perfect_crystal_eV": {"r²SCAN": 1.11, "PBEsol": 1.34, "RPBE": 1.08}, "easiest_direction_less_the_perfect_crystal_eV": {"r²SCAN": -1.07, "PBEsol": -1.0, "RPBE": -0.48}, "agreement": "The methods agree on the sign. In r²SCAN, PBEsol and RPBE the activation energy is lower along the interface. They span 0.59 eV, or 55% of the largest.", "with_the_segregation_energy_counted": {"about": "That difference plus the segregation energy is the change in the activation energy of the flux of Ge, while it's dilute and in equilibrium with the perfect crystal. A strongly bound one soon fills its sites, and then gains less.", "easiest_direction_less_the_perfect_crystal_eV": {"r²SCAN": -1.97, "PBEsol": -2.1, "RPBE": -1.79}, "agreement": "The methods agree on the sign. In r²SCAN, PBEsol and RPBE that flux has a lower activation energy along the interface. They span 0.31 eV, or 15% of the largest."}, "log10_rates": {"about": "The common logarithm of (kT/h) exp(−E/kT), per second, with that activation energy as E. The prefactor is assumed, and entropies and correlation are left out, so it may be off by a few powers of ten.", "at_100_C": {"easiest direction": {"r²SCAN": -14.3, "PBEsol": -20.2, "RPBE": -19.4, "spread": 5.9}, "perfect crystal": {"r²SCAN": -28.7, "PBEsol": -33.7, "RPBE": -25.7, "spread": 8.0}}, "at_400_C": {"easiest direction": {"r²SCAN": -1.9, "PBEsol": -5.2, "RPBE": -4.7, "spread": 3.3}, "perfect crystal": {"r²SCAN": -9.9, "PBEsol": -12.7, "RPBE": -8.3, "spread": 4.4}}}}, "structures": {"of": "Ge as an interstitial, or on a site beside an interstitial Rh atom, at the interface, relaxed in r²SCAN", "cell_A": [[9.4058, 2.3273, 0.0], [-6.7184, 6.982, 0.0], [1.2485, 0.1723, 25.9086]], "interface_at_z_A": 12.95, "symbols": "Si Si Si Si O O O O O O O O Rh Rh Rh Rh Rh Rh Rh Rh Rh Rh Rh Rh Rh O O O O O O O O Si Si Si Si O O O O O O O O Si Si Si Si O O O O O O O O Si Si Si Si O O O O O O O O Si Si Si Si O O O O O O O O Rh Rh Rh Rh Rh Rh Rh Rh Rh Rh Rh Rh Rh Rh Rh Rh Rh Rh Rh Rh Rh Rh Rh Rh Rh Rh Rh Rh Rh Rh Rh Rh Rh Rh Rh Rh Rh Rh Rh Rh Rh Rh Rh Rh Rh Rh Rh Rh Rh Rh Rh Rh Rh Rh Rh Rh Rh Rh Rh Rh Rh Rh Rh Rh Rh Rh Rh Rh Rh Rh Rh Rh Rh Rh Rh Rh Rh Rh Rh Ge", "lowest_form_A": [[6.76, 2.8, 22.11], [3.54, 5.82, 22.06], [2.09, 1.31, 22.21], [-1.37, 5.14, 22.06], [6.55, 1.61, 23.21], [3.37, 4.38, 22.75], [-4.51, 6.91, 23.08], [-1.42, 3.8, 22.94], [-1.53, 6.42, 23.09], [1.36, 2.38, 23.24], [3.61, 6.9, 23.31], [6.4, 4.16, 22.87], [-2.98, 6.44, 24.56], [2.43, 1.87, 24.94], [1.06, 4.14, 24.84], [-0.33, 6.39, 24.82], [5.12, 1.81, 24.82], [3.71, 4.15, 24.73], [2.33, 6.46, 24.86], [1.05, 8.77, 24.84], [6.4, 4.16, 24.82], [5.03, 6.44, 24.83], [3.72, 8.83, 24.82], [-0.25, 1.8, 24.83], [-1.66, 4.07, 24.86], [5.11, 1.4, 13.69], [1.19, 3.86, 14.95], [9.32, 1.62, 14.01], [5.59, 5.94, 13.69], [0.44, 6.4, 14.09], [3.87, 3.68, 13.71], [-3.67, 6.21, 14.28], [8.31, 4.16, 14.19], [1.16, 5.47, 15.2], [4.45, 2.56, 14.71], [-3.55, 4.68, 14.86], [8.96, 2.83, 14.96], [5.64, 3.15, 15.62], [2.64, 6.02, 15.44], [0.88, 1.32, 15.52], [-1.93, 4.74, 15.4], [0.3, 5.51, 16.57], [3.42, 1.77, 15.69], [5.08, 6.53, 16.18], [8.08, 2.36, 16.2], [6.6, 2.58, 16.8], [3.61, 6.12, 16.72], [2.11, 1.46, 16.58], [-1.14, 4.84, 16.87], [-0.7, 8.16, 17.3], [3.56, 4.72, 17.5], [-4.63, 7.05, 17.39], [-1.17, 3.34, 17.43], [-1.78, 5.87, 17.94], [1.93, 2.64, 17.66], [3.14, 7.3, 17.7], [6.66, 3.62, 18.02], [-1.1, 7.22, 18.56], [2.61, 3.85, 18.49], [3.83, 8.56, 18.43], [7.34, 4.96, 18.59], [-2.27, 7.93, 19.39], [1.41, 4.71, 19.12], [9.32, 2.45, 19.02], [6.15, 5.96, 18.99], [0.21, 6.97, 19.48], [3.54, 3.36, 19.7], [4.74, 8.07, 19.66], [-1.12, 2.34, 19.86], [1.04, 5.8, 20.25], [4.33, 2.17, 20.43], [5.68, 6.9, 20.21], [9.1, 3.35, 20.34], [5.82, 2.64, 20.81], [2.37, 6.3, 21.02], [1.18, 1.34, 20.88], [-2.46, 5.28, 20.89], [0.09, 5.17, 21.37], [3.58, 1.68, 21.76], [4.92, 5.97, 21.25], [8.28, 2.66, 21.54], [-2.92, 5.52, 1.04], [2.51, 0.86, 1.03], [1.16, 3.2, 1.1], [-0.21, 5.51, 1.02], [-1.54, 7.83, 1.11], [3.83, 3.19, 1.03], [2.48, 5.51, 1.1], [1.16, 7.86, 1.04], [6.52, 3.21, 1.03], [5.14, 5.52, 1.04], [3.85, 7.85, 1.05], [-0.19, 0.85, 1.09], [-1.56, 3.2, 1.09], [-1.55, 4.71, 3.25], [-2.87, 7.04, 3.27], [2.5, 2.39, 3.24], [1.15, 4.73, 3.25], [-0.2, 7.04, 3.24], [5.19, 2.39, 3.26], [3.84, 4.72, 3.24], [2.49, 7.04, 3.27], [7.87, 2.39, 3.23], [6.53, 4.71, 3.25], [-4.23, 4.73, 3.22], [-5.57, 7.05, 3.24], [-0.19, 2.4, 3.25], [-0.19, 3.94, 5.43], [-1.53, 6.27, 5.43], [3.84, 1.61, 5.44], [2.5, 3.94, 5.43], [1.16, 6.27, 5.44], [6.53, 1.61, 5.44], [5.18, 3.94, 5.44], [3.84, 6.27, 5.44], [2.5, 8.59, 5.44], [7.88, 3.93, 5.43], [-2.89, 3.94, 5.43], [-4.22, 6.26, 5.44], [1.16, 1.61, 5.43], [1.15, 3.17, 7.62], [-0.17, 5.5, 7.6], [-1.52, 7.81, 7.64], [3.85, 3.17, 7.62], [2.5, 5.49, 7.65], [1.17, 7.82, 7.64], [6.55, 3.16, 7.64], [5.2, 5.49, 7.62], [3.84, 7.81, 7.64], [-0.18, 0.83, 7.62], [-1.52, 3.15, 7.61], [-2.88, 5.49, 7.61], [2.49, 0.84, 7.63], [2.52, 2.38, 9.8], [1.2, 4.71, 9.84], [-0.18, 7.02, 9.79], [5.2, 2.38, 9.77], [3.85, 4.72, 9.79], [2.5, 7.02, 9.91], [7.89, 2.35, 9.87], [6.54, 4.68, 9.83], [5.18, 7.04, 9.8], [-5.56, 6.99, 9.84], [-0.18, 2.36, 9.77], [-1.57, 4.69, 9.75], [-2.89, 7.02, 9.78], [3.86, 1.57, 11.88], [2.54, 3.94, 12.02], [1.12, 6.26, 12.07], [6.52, 1.63, 11.96], [5.18, 3.94, 11.94], [3.87, 6.28, 12.0], [2.52, 8.59, 12.03], [7.87, 3.93, 12.01], [-2.86, 3.92, 11.92], [-4.2, 6.27, 12.08], [1.22, 1.58, 11.91], [-0.22, 3.97, 11.85], [-1.54, 6.2, 11.86], [-1.62, 6.5, 14.31], [0.46, 2.81, 13.76]], "top_of_the_easiest_route_A": [[6.76, 2.8, 22.11], [3.54, 5.82, 22.06], [2.09, 1.31, 22.21], [-1.37, 5.14, 22.06], [6.55, 1.61, 23.21], [3.37, 4.38, 22.75], [-4.51, 6.91, 23.08], [-1.42, 3.8, 22.94], [-1.53, 6.42, 23.09], [1.36, 2.38, 23.24], [3.61, 6.9, 23.31], [6.4, 4.16, 22.87], [-2.98, 6.44, 24.56], [2.43, 1.87, 24.94], [1.06, 4.14, 24.84], [-0.33, 6.39, 24.82], [5.12, 1.81, 24.82], [3.71, 4.15, 24.73], [2.33, 6.46, 24.86], [1.05, 8.77, 24.84], [6.4, 4.16, 24.82], [5.03, 6.44, 24.83], [3.72, 8.83, 24.82], [-0.25, 1.8, 24.83], [-1.66, 4.07, 24.86], [5.01, 1.43, 13.63], [1.25, 4.12, 14.24], [9.1, 2.98, 13.5], [6.49, 5.94, 13.95], [0.47, 6.69, 14.13], [4.14, 3.84, 13.91], [-3.66, 6.19, 14.38], [8.47, 4.8, 15.25], [1.31, 5.56, 14.97], [4.68, 2.61, 14.78], [-3.35, 4.75, 15.02], [9.23, 3.38, 15.07], [6.08, 3.0, 15.47], [2.78, 6.16, 15.28], [1.36, 1.3, 15.4], [-1.77, 4.95, 15.65], [0.62, 5.34, 16.44], [3.79, 1.89, 15.94], [5.18, 6.45, 16.19], [8.51, 2.38, 16.11], [7.02, 2.6, 16.72], [3.65, 6.19, 16.64], [2.37, 1.53, 16.63], [-0.81, 4.94, 17.03], [-0.22, 8.2, 17.35], [3.54, 4.81, 17.45], [-4.47, 7.14, 17.5], [-0.91, 3.51, 17.7], [-1.43, 6.03, 18.02], [1.98, 2.73, 17.64], [3.23, 7.41, 17.6], [6.92, 3.74, 17.83], [-0.87, 7.44, 18.6], [2.59, 3.97, 18.47], [3.9, 8.62, 18.42], [7.44, 5.03, 18.62], [-2.16, 8.17, 19.21], [1.39, 4.87, 19.08], [9.35, 2.48, 18.99], [6.19, 5.97, 18.98], [0.28, 7.17, 19.7], [3.49, 3.5, 19.72], [4.72, 8.04, 19.66], [-1.16, 2.3, 19.96], [1.04, 5.88, 20.3], [4.32, 2.29, 20.39], [5.69, 6.89, 20.21], [9.09, 3.32, 20.36], [5.79, 2.74, 20.82], [2.38, 6.32, 21.05], [1.16, 1.32, 20.89], [-2.47, 5.29, 20.9], [0.08, 5.15, 21.35], [3.56, 1.67, 21.66], [4.92, 5.95, 21.24], [8.27, 2.58, 21.53], [-2.95, 5.52, 1.04], [2.49, 0.86, 1.03], [1.13, 3.2, 1.1], [-0.24, 5.51, 1.02], [-1.57, 7.83, 1.1], [3.8, 3.2, 1.02], [2.45, 5.51, 1.1], [1.13, 7.86, 1.04], [6.5, 3.21, 1.03], [5.12, 5.52, 1.04], [3.82, 7.85, 1.05], [-0.22, 0.85, 1.09], [-1.59, 3.2, 1.1], [-1.61, 4.71, 3.26], [-2.93, 7.05, 3.26], [2.44, 2.39, 3.24], [1.08, 4.73, 3.25], [-0.26, 7.04, 3.24], [5.12, 2.39, 3.25], [3.78, 4.72, 3.22], [2.43, 7.04, 3.26], [7.81, 2.39, 3.23], [6.46, 4.71, 3.25], [-4.29, 4.74, 3.22], [-5.63, 7.05, 3.23], [-0.25, 2.4, 3.25], [-0.28, 3.94, 5.43], [-1.62, 6.27, 5.44], [3.75, 1.61, 5.44], [2.41, 3.93, 5.42], [1.07, 6.27, 5.44], [6.44, 1.62, 5.43], [5.1, 3.94, 5.43], [3.75, 6.26, 5.43], [2.41, 8.59, 5.42], [7.78, 3.94, 5.42], [-2.98, 3.94, 5.43], [-4.31, 6.27, 5.43], [1.07, 1.61, 5.43], [1.04, 3.17, 7.62], [-0.3, 5.49, 7.62], [-1.65, 7.82, 7.63], [3.72, 3.17, 7.63], [2.4, 5.48, 7.61], [1.05, 7.81, 7.63], [6.42, 3.16, 7.63], [5.07, 5.49, 7.63], [3.72, 7.82, 7.62], [-0.29, 0.83, 7.59], [-1.64, 3.15, 7.61], [-3.01, 5.49, 7.62], [2.37, 0.84, 7.63], [2.34, 2.38, 9.89], [1.04, 4.74, 9.81], [-0.34, 7.04, 9.77], [5.03, 2.4, 9.77], [3.67, 4.7, 9.82], [2.34, 7.05, 9.85], [7.72, 2.36, 9.79], [6.38, 4.67, 9.84], [5.03, 7.03, 9.82], [-5.69, 7.02, 9.81], [-0.32, 2.36, 9.74], [-1.71, 4.71, 9.73], [-3.03, 7.03, 9.79], [3.68, 1.6, 11.93], [2.24, 3.96, 12.13], [0.97, 6.33, 12.03], [6.34, 1.65, 11.92], [4.97, 3.97, 12.0], [3.65, 6.27, 11.94], [2.36, 8.54, 11.95], [7.7, 3.9, 11.94], [-3.07, 3.9, 11.9], [-4.34, 6.23, 12.07], [1.02, 1.57, 11.96], [-0.36, 3.95, 11.78], [-1.69, 6.22, 11.88], [-1.58, 6.6, 14.37], [-0.95, 3.58, 13.92]]}, "notes_on_the_results": {"doubts": ["For Ge as an interstitial, or on a site beside an interstitial Rh atom, at the interface: at its highest point in either direction the two sides have sheared by 0.4 Å, which one defect couldn't do to a wide interface, so that barrier may depend on the cell's width.", "For Ge as an interstitial, or on a site beside an interstitial Rh atom, at the interface: the host can rebuild around it into a structure that is 0.26 eV lower in r²SCAN, at the relaxations' settings. That was set aside, so its forms here are only metastable, and a route through rebuilt ones might have a lower top."]}, "run_times": ["search for forms and paths on the learned potential PET-MAD, 46 runs (107 to 161 atoms): 1 to 2,785 s each on 8 vCPUs (AMD EPYC, AMD EPYC 9755, Intel Xeon).", "search for forms and paths on the learned potential PET-MAD, 4 runs (159 to 161 atoms): 3 to 7,778 s each on 16 vCPUs (AMD EPYC, AMD EPYC 9755, Intel Xeon).", "force constants on the learned potential PET-MAD, from which DFT's optimiser starts, 42 runs (159 to 161 atoms): 41 to 363 s each on 8 vCPUs (AMD EPYC, AMD EPYC 9755, Intel Xeon).", "r²SCAN relaxations of forms, paths and saddles in the DFT code, 63 runs (159 to 161 atoms): 13 to 328 s each on one H100.", "r²SCAN single point, with a search for lower electronic states, in the DFT code, 18 runs (107 to 161 atoms): 39 to 123 s each on one H100.", "PBEsol stresses of the perfect crystal, for its lattice, in the DFT code (1 atoms): 6 s on 16 vCPUs (AMD EPYC).", "PBEsol single point, with a search for lower electronic states, in the DFT code, 13 runs (107 to 161 atoms): 22 to 39 s each on one H100.", "RPBE stresses of the perfect crystal, for its lattice, in the DFT code (1 atoms): 5 s on 16 vCPUs (AMD EPYC).", "RPBE single point, with a search for lower electronic states, in the DFT code, 12 runs (107 to 161 atoms): 24 to 40 s each on one H100.", "RPBE single point, with a search for lower electronic states, in the DFT code (160 atoms): 27 s on one H200.", "r²SCAN relaxations of forms, paths and saddles in the DFT code, 4 runs (107 to 108 atoms): 325 to 939 s each on 8 vCPUs (AMD EPYC 9755, Intel Xeon, Intel Xeon 6975P-C).", "r²SCAN single point, with a search for lower electronic states, in the DFT code (108 atoms): 37 s on one H200."]}